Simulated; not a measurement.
{"series": "Guests in place of Al at the coincidence interface of NiAl(110) with bcc Ta(110)", "what_changes": "the guest", "about": "These values are gathered from the members' own records, and the series may have further members that aren't given here. A pair of members is compared in the methods that have both. The methods disagree on it if two put it in opposite orders, each by more than any stated margin, and it's otherwise too close to tell if one is within that margin. Signs are counted likewise. A percentage is null where the mean size is within the margin. Agreement between methods doesn't show that they're right.", "quantities": [{"quantity": "segregation energy, in eV: the guest's lowest form at the interface less its lowest in the bulk, so negative where it's bound", "methods_and_checks": ["r²SCAN relaxations, from a learned potential's search, with the other methods as single points on those structures, scaled to their own lattices. They're at 0 K, with one guest in a small periodic cell. A guest is kept to its named sort of site, in the bulk too, though it may prefer another. In our tests on 6 cases at interfaces, twice the area moved the lowest segregation energy by 0.04 eV on average (8% of the mean size, and at most 0.11 eV), and the change in the work of separation by 0.07 eV on average (8% of the mean size, and at most 0.18 eV). Harder searches on other potentials found a form over 0.05 eV lower, in the bulk or at the interface, in none of 20 random cases, and on the faces in 4 of 20. None of those tests had a compound wire or SiO2. Too few measurements could be compared to pass or fail our segregation energies at interfaces. Against the only one, a loosely measured enthalpy at Al's interface with Al₂O₃, r²SCAN bound the guest too weakly, by 57% of the measured size."], "members": [{"member": "Si in place of Al", "r²SCAN": -0.33, "PBEsol": -0.3, "RPBE": -0.3}, {"member": "P in place of Al", "r²SCAN": -0.75, "PBEsol": -0.69, "RPBE": -0.66}, {"member": "S in place of Al", "r²SCAN": -1.79, "PBEsol": -1.54, "RPBE": -1.55}, {"member": "Cl in place of Al", "r²SCAN": -1.75, "PBEsol": -1.64, "RPBE": -1.57}, {"member": "Ti in place of Al", "r²SCAN": -0.1, "PBEsol": -0.1, "RPBE": -0.1}, {"member": "Ni in place of Al", "r²SCAN": -0.33, "PBEsol": -0.32, "RPBE": -0.28}, {"member": "Cu in place of Al", "r²SCAN": -0.1, "PBEsol": -0.11, "RPBE": -0.07}, {"member": "Mo in place of Al", "r²SCAN": -0.65, "PBEsol": -0.7, "RPBE": -0.6}, {"member": "Ru in place of Al", "r²SCAN": -1.13, "PBEsol": -1.08, "RPBE": -1.0}, {"member": "W in place of Al", "r²SCAN": -0.5, "PBEsol": -0.55, "RPBE": -0.47}], "agreement": {"margin": 0.05, "all methods": {"on_each_member's_sign": {"agree": 10, "disagree": 0}, "on_each_pair's_order": {"agree": 41, "disagree": 0, "too_close_to_tell": 4}}, "PBEsol against r²SCAN": {"on_each_member's_sign": {"agree": 10, "disagree": 0}, "on_each_pair's_order": {"agree": 41, "disagree": 0, "too_close_to_tell": 4}, "mean_difference": 0.04, "mean_absolute_difference_as_percent_of_the_mean_size": 8.3, "mean_absolute_difference_in_changes_between_members_as_percent_of_their_mean_size": 13.5}, "RPBE against r²SCAN": {"on_each_member's_sign": {"agree": 10, "disagree": 0}, "on_each_pair's_order": {"agree": 42, "disagree": 0, "too_close_to_tell": 3}, "mean_difference": 0.083, "mean_absolute_difference_as_percent_of_the_mean_size": 11.2, "mean_absolute_difference_in_changes_between_members_as_percent_of_their_mean_size": 12.1}}}, {"quantity": "change in the ideal work of separation, in eV for each guest, when the interface is parted into two free faces, with the guest on the face of the wire", "methods_and_checks": ["r²SCAN relaxations, from a learned potential's search, with the other methods as single points on those structures, scaled to their own lattices. They're at 0 K, with one guest in a small periodic cell. A guest is kept to its named sort of site, in the bulk too, though it may prefer another. In our tests on 6 cases at interfaces, twice the area moved the lowest segregation energy by 0.04 eV on average (8% of the mean size, and at most 0.11 eV), and the change in the work of separation by 0.07 eV on average (8% of the mean size, and at most 0.18 eV). Harder searches on other potentials found a form over 0.05 eV lower, in the bulk or at the interface, in none of 20 random cases, and on the faces in 4 of 20. None of those tests had a compound wire or SiO2. This sort missed its lab check, of the sign of a guest's effect on adhesion. With the guest in the lowest form that counted on either face, r²SCAN (in some cases r²SCAN+rVV10) had the right sign in 12 of 13 cases where it lowers a measured adhesion, and in 6 of 11 where it raises one (3 of 11 before we found values on oxides' faces unsound, and stopped counting them). With the guest kept on the wire's face those were 9 of 13 and 9 of 11. Most of the measurements are loose, and a bare face can be far more reactive than a real one."], "members": [{"member": "Si in place of Al", "note": "The clean NiAl parts more easily within itself, so this isn't where the joint would break, and its own atoms may also gain by staying on the other face.", "r²SCAN": 0.05, "PBEsol": 0.09, "RPBE": 0.02}, {"member": "S in place of Al", "note": "The clean NiAl parts more easily within itself, so this isn't where the joint would break, and its own atoms may also gain by staying on the other face.", "r²SCAN": -0.43, "PBEsol": -0.11, "RPBE": -0.6}, {"member": "Cl in place of Al", "note": "The clean NiAl parts more easily within itself, so this isn't where the joint would break, and its own atoms may also gain by staying on the other face.", "r²SCAN": -2.33, "PBEsol": -1.84, "RPBE": -2.26}, {"member": "Ti in place of Al", "note": "The clean NiAl parts more easily within itself, so this isn't where the joint would break, and its own atoms may also gain by staying on the other face.", "r²SCAN": -0.09, "PBEsol": -0.08, "RPBE": -0.07}, {"member": "Ni in place of Al", "note": "The clean NiAl parts more easily within itself, so this isn't where the joint would break, and its own atoms may also gain by staying on the other face.", "r²SCAN": 0.35, "PBEsol": 0.36, "RPBE": 0.33}, {"member": "Cu in place of Al", "note": "The clean NiAl parts more easily within itself, so this isn't where the joint would break, and its own atoms may also gain by staying on the other face.", "r²SCAN": 0.22, "PBEsol": 0.22, "RPBE": 0.19}, {"member": "Mo in place of Al", "note": "The clean NiAl parts more easily within itself, so this isn't where the joint would break, and its own atoms may also gain by staying on the other face.", "r²SCAN": 0.29, "PBEsol": 0.37, "RPBE": 0.31}, {"member": "Ru in place of Al", "note": "The clean NiAl parts more easily within itself, so this isn't where the joint would break, and its own atoms may also gain by staying on the other face.", "r²SCAN": 1.06, "PBEsol": 1.02, "RPBE": 0.95}, {"member": "W in place of Al", "note": "The clean NiAl parts more easily within itself, so this isn't where the joint would break, and its own atoms may also gain by staying on the other face.", "r²SCAN": 0.12, "PBEsol": 0.19, "RPBE": 0.16}], "agreement": {"margin": 0.05, "all methods": {"on_each_member's_sign": {"agree": 8, "disagree": 0, "too_close_to_tell": 1}, "on_each_pair's_order": {"agree": 33, "disagree": 0, "too_close_to_tell": 3}}, "PBEsol against r²SCAN": {"on_each_member's_sign": {"agree": 8, "disagree": 0, "too_close_to_tell": 1}, "on_each_pair's_order": {"agree": 33, "disagree": 0, "too_close_to_tell": 3}, "mean_difference": 0.109, "mean_absolute_difference_as_percent_of_the_mean_size": 21.5, "mean_absolute_difference_in_changes_between_members_as_percent_of_their_mean_size": 19.5}, "RPBE against r²SCAN": {"on_each_member's_sign": {"agree": 8, "disagree": 0, "too_close_to_tell": 1}, "on_each_pair's_order": {"agree": 34, "disagree": 0, "too_close_to_tell": 2}, "mean_difference": -0.0233, "mean_absolute_difference_as_percent_of_the_mean_size": 10.3, "mean_absolute_difference_in_changes_between_members_as_percent_of_their_mean_size": 9.3}}}, {"quantity": "change in the ideal work of separation, in eV for each guest, when the interface is parted into two free faces, with the guest on the face of the other material", "methods_and_checks": ["r²SCAN relaxations, from a learned potential's search, with the other methods as single points on those structures, scaled to their own lattices. They're at 0 K, with one guest in a small periodic cell. A guest is kept to its named sort of site, in the bulk too, though it may prefer another. In our tests on 6 cases at interfaces, twice the area moved the lowest segregation energy by 0.04 eV on average (8% of the mean size, and at most 0.11 eV), and the change in the work of separation by 0.07 eV on average (8% of the mean size, and at most 0.18 eV). Harder searches on other potentials found a form over 0.05 eV lower, in the bulk or at the interface, in none of 20 random cases, and on the faces in 4 of 20. None of those tests had a compound wire or SiO2. This sort missed its lab check, of the sign of a guest's effect on adhesion. With the guest in the lowest form that counted on either face, r²SCAN (in some cases r²SCAN+rVV10) had the right sign in 12 of 13 cases where it lowers a measured adhesion, and in 6 of 11 where it raises one (3 of 11 before we found values on oxides' faces unsound, and stopped counting them). With the guest kept on the wire's face those were 9 of 13 and 9 of 11. Most of the measurements are loose, and a bare face can be far more reactive than a real one."], "members": [{"member": "Si in place of Al", "note": "The clean NiAl parts more easily within itself, so this isn't where the joint would break, and its own atoms may also gain by staying on the other face.", "r²SCAN": 1.76, "PBEsol": 2.01, "RPBE": 1.34}, {"member": "S in place of Al", "note": "The clean NiAl parts more easily within itself, so this isn't where the joint would break, and its own atoms may also gain by staying on the other face.", "r²SCAN": -2.15, "PBEsol": -1.68, "RPBE": -2.21}, {"member": "Cl in place of Al", "note": "The clean NiAl parts more easily within itself, so this isn't where the joint would break, and its own atoms may also gain by staying on the other face.", "r²SCAN": -3.38, "PBEsol": -2.82, "RPBE": -3.23}, {"member": "Ni in place of Al", "note": "The clean NiAl parts more easily within itself, so this isn't where the joint would break, and its own atoms may also gain by staying on the other face.", "r²SCAN": 1.54, "PBEsol": 1.71, "RPBE": 1.05}, {"member": "Cu in place of Al", "note": "The clean NiAl parts more easily within itself, so this isn't where the joint would break, and its own atoms may also gain by staying on the other face.", "r²SCAN": 1.53, "PBEsol": 1.66, "RPBE": 1.0}, {"member": "Mo in place of Al", "note": "The clean NiAl parts more easily within itself, so this isn't where the joint would break, and its own atoms may also gain by staying on the other face.", "r²SCAN": 2.03, "PBEsol": 2.4, "RPBE": 1.69}, {"member": "Ru in place of Al", "note": "The clean NiAl parts more easily within itself, so this isn't where the joint would break, and its own atoms may also gain by staying on the other face.", "r²SCAN": 1.35, "PBEsol": 1.74, "RPBE": 0.98}, {"member": "W in place of Al", "note": "The clean NiAl parts more easily within itself, so this isn't where the joint would break, and its own atoms may also gain by staying on the other face.", "r²SCAN": 2.55, "PBEsol": 2.84, "RPBE": 2.13}], "agreement": {"margin": 0.05, "all methods": {"on_each_member's_sign": {"agree": 8, "disagree": 0}, "on_each_pair's_order": {"agree": 25, "disagree": 1, "too_close_to_tell": 2}}, "PBEsol against r²SCAN": {"on_each_member's_sign": {"agree": 8, "disagree": 0}, "on_each_pair's_order": {"agree": 25, "disagree": 1, "too_close_to_tell": 2}, "mean_difference": 0.329, "mean_absolute_difference_as_percent_of_the_mean_size": 16.1, "mean_absolute_difference_in_changes_between_members_as_percent_of_their_mean_size": 7.9}, "RPBE against r²SCAN": {"on_each_member's_sign": {"agree": 8, "disagree": 0}, "on_each_pair's_order": {"agree": 26, "disagree": 0, "too_close_to_tell": 2}, "mean_difference": -0.31, "mean_absolute_difference_as_percent_of_the_mean_size": 17.1, "mean_absolute_difference_in_changes_between_members_as_percent_of_their_mean_size": 11.3}}}]}